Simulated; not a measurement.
{"formula": "Ce3Th3O11", "space_group": "Pm", "property": "electric field gradients and quadrupole couplings", "method": {"name": "r²SCAN+U (U = 1 eV on Ce)", "program": "dft", "known_error": "In our tests on 74 crystals, none a known magnet or with a U, 83 quadrupole couplings lay typically 10% from the measured ones, but small ones can be far off, and in four salts with nearly degenerate d orbitals Fe's Mössbauer splittings were mostly 1.6 to 3 times too large."}, "notes": ["The gradients are for atoms at rest. Vzz is the tensor's principal value of largest size. A coupling is the size of eQVzz/h, for the isotope's tabulated quadrupole moment Q (Stone, IAEA, INDC(NDS)-0833, 2021). A site's number counts its element's sites in the structure's order.", "Spin–orbit coupling is left out, which can move the gradients at and beside Ce and Th. In our tests it moved some heavy elements' by next to nothing, and Bi's in Bi₂Se₃ by over half.", "We haven't compared a gradient at Th1, Th2 and Th3 with measurement, so the known error doesn't cover it.", "The gradients are those of the magnetic state, whose order, uneven filling of the orbitals or slight distortion can give a site a gradient or an asymmetry that the structure's symmetry forbids. Where it makes a site's atoms differ, the largest is given. An NQR line leaves out the hyperfine field of that order, which would split it.", "The remaining notes are on the crystal's structure and ground state.", "r²SCAN+U can choose the wrong magnetic order, or give one to a crystal that really has none."], "caution": "The crystal's structure or ground state is in some doubt; see the notes after the results.", "values": {"sites": {"Ce1": {"Vzz_1e21_V_per_m2": null}, "Ce2": {"Vzz_1e21_V_per_m2": null}, "Ce3": {"Vzz_1e21_V_per_m2": null}, "Th1": {"Vzz_1e21_V_per_m2": 17.3, "asymmetry": 0.13, "isotope": "229Th", "quadrupole_coupling_size_MHz": 1302, "highest_NQR_line_MHz": 389}, "Th2": {"Vzz_1e21_V_per_m2": 7.37, "asymmetry": 0.04, "isotope": "229Th", "quadrupole_coupling_size_MHz": 555, "highest_NQR_line_MHz": 166}, "Th3": {"Vzz_1e21_V_per_m2": 15.4, "asymmetry": 0.52, "isotope": "229Th", "quadrupole_coupling_size_MHz": 1157, "highest_NQR_line_MHz": 331}, "O1": {"Vzz_1e21_V_per_m2": -0.48, "asymmetry": 0.28, "Vzz_axis": "at 39° to its shortest bond (to Ce)", "isotope": "17O", "quadrupole_coupling_size_MHz": 0.3, "highest_NQR_line_MHz": 0.089}, "O2": {"Vzz_1e21_V_per_m2": 1.32, "asymmetry": 0.54, "Vzz_axis": "at 64° to its shortest bond (to Ce)", "isotope": "17O", "quadrupole_coupling_size_MHz": 0.814, "highest_NQR_line_MHz": 0.232}, "O3": {"Vzz_1e21_V_per_m2": 0.7, "asymmetry": 0.12, "Vzz_axis": "at 30° to its shortest bond (to Ce)", "isotope": "17O", "quadrupole_coupling_size_MHz": 0.434, "highest_NQR_line_MHz": 0.13}, "O4": {"Vzz_1e21_V_per_m2": 1.01, "asymmetry": 0.25, "Vzz_axis": "at 61° to its shortest bond (to Ce)", "isotope": "17O", "quadrupole_coupling_size_MHz": 0.626, "highest_NQR_line_MHz": 0.186}, "O5": {"Vzz_1e21_V_per_m2": 0.37, "asymmetry": 0.29, "Vzz_axis": "at 55° to its shortest bond (to Th)", "isotope": "17O", "quadrupole_coupling_size_MHz": 0.231, "highest_NQR_line_MHz": 0.068}, "O6": {"Vzz_1e21_V_per_m2": -0.93, "asymmetry": 0.27, "Vzz_axis": "at 18° to its shortest bond (to Th)", "isotope": "17O", "quadrupole_coupling_size_MHz": 0.574, "highest_NQR_line_MHz": 0.17}, "O7": {"Vzz_1e21_V_per_m2": -1.61, "asymmetry": 0.8, "Vzz_axis": "at 35° to its shortest bond (to Ce)", "isotope": "17O", "quadrupole_coupling_size_MHz": 0.996, "highest_NQR_line_MHz": 0.272}, "O8": {"Vzz_1e21_V_per_m2": -1.7, "asymmetry": 0.31, "Vzz_axis": "at 32° to its shortest bond (to Ce)", "isotope": "17O", "quadrupole_coupling_size_MHz": 1.05, "highest_NQR_line_MHz": 0.31}, "O9": {"Vzz_1e21_V_per_m2": 0.59, "asymmetry": 0.71, "Vzz_axis": "at 34° to its shortest bond (to Ce)", "isotope": "17O", "quadrupole_coupling_size_MHz": 0.363, "highest_NQR_line_MHz": 0.101}, "O10": {"Vzz_1e21_V_per_m2": -0.68, "asymmetry": 0.05, "Vzz_axis": "along a", "isotope": "17O", "quadrupole_coupling_size_MHz": 0.423, "highest_NQR_line_MHz": 0.127}, "O11": {"Vzz_1e21_V_per_m2": 0.61, "asymmetry": 0.44, "Vzz_axis": "at 89° to its shortest bond (to Th)", "isotope": "17O", "quadrupole_coupling_size_MHz": 0.375, "highest_NQR_line_MHz": 0.109}}}, "structure": {"cell": {"a": 6.854, "b": 3.927, "c": 9.67, "beta": 89.99}, "sites": [["Ce", "1a", 0, 0, 0], ["Ce", "1a", 0.3459, 0, 0.6541], ["Ce", "1b", 0.5314, 0.5, 0.0076], ["Th", "1a", 0.6835, 0, 0.3369], ["Th", "1b", 0.1838, 0.5, 0.3281], ["Th", "1b", 0.8557, 0.5, 0.6712], ["O", "1a", 0.0124, 0, 0.2458], ["O", "1a", 0.0332, 0, 0.7575], ["O", "1a", 0.3502, 0, 0.4116], ["O", "1a", 0.6633, 0, 0.0774], ["O", "1a", 0.6892, 0, 0.5892], ["O", "1b", 0.176, 0.5, 0.5738], ["O", "1b", 0.2047, 0.5, 0.0643], ["O", "1b", 0.4907, 0.5, 0.771], ["O", "1b", 0.52, 0.5, 0.2539], ["O", "1b", 0.8448, 0.5, 0.9166], ["O", "1b", 0.8489, 0.5, 0.4172]], "relaxed_in": "r²SCAN+U (U = 1 eV on Ce)", "starting_structure": "a calculated one from the Materials Project"}, "ground_state": {"method": "r²SCAN+U", "program": "dft", "energy_above_hull_meV_per_atom": 27, "magnetic_order": "ferromagnetic", "kind_of_order_is_decided_in_this_method": false}, "notes_on_the_results": {"notes": ["In 10²¹ V/m², Vzz comes out as +15.1 (asymmetry 0.35) at Ce1, +9.68 (asymmetry 0.30) at Ce2 and +13.2 (asymmetry 0.37) at Ce3. That isn't given as a value, since the f shell may be partly filled, and this calculation can't be relied on for which of its orbitals are filled.", "By Löwdin's projections, O2's p orbital along the axis of Vzz holds 1.63 electrons, and the two across it 1.64 each on average; O7's p orbital along the axis of Vzz holds 1.65 electrons, and the two across it 1.64 each on average; O8's p orbital along the axis of Vzz holds 1.64 electrons, and the two across it 1.64 each on average. These counts move charge from anions to cations, so they compare only between sites with like neighbours, and to about 0.03 electron. In our tests an imbalance of under 0.2 electron followed the gradient poorly.", "At Th1, Th2 and Th3, a coarser mesh of k-points may change the gradient by up to a quarter, or by 0.04 × 10²¹ V/m² where it is small.", "The remaining notes are on the crystal's structure and ground state.", "One compound that might be among its lowest competing phases, Ce₁₆O₂₇ (from the Materials Project, space group P1, with 86 atoms in its primitive cell), went uncalculated, so the energy above the hull may be too low.", "The magnetic order is undecided, since the lowest states are too close to rank with confidence.", "The electrons with a U may settle in several states, and this is the lowest that a search found in this cell.", "The crystal comes out as a metal with its U, which suits insulators: a U favours moments, and an order of charges or orbitals that would open a gap can be missed."]}, "run_times": {"this_property": ["r²SCAN+U single point with electric field gradients, 2 runs (17 atoms, spin-polarised): 3.3 min (336 k-points) and 4.9 min (720 k-points) on 16 vCPUs (AMD EPYC).", "r²SCAN+U single point (17 atoms, 360 k-points, spin-polarised): 2.6 min on 16 vCPUs (AMD EPYC).", "Together these used 2.9 vCPU-hours."]}}